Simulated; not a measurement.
{"formula": "LiCa2NpN4", "space_group": "I4/mmm", "property": "Mössbauer parameters", "of": {"nucleus": "237Np"}, "method": {"name": "r²SCAN", "program": "dft", "known_error": "In our tests its isomer shifts missed 6 measured ones by 6 mm/s on average, of a range of 92."}, "notes": ["The parameters are for atoms at rest. They are calculated with harder PAW data than usual. Velocities are for the γ ray of 59.54 keV. The coupling is eQVzz, for the ground level's tabulated quadrupole moment Q of +3886 mb (Stone, IAEA, INDC(NDS)-0833, 2021).", "The isomer shift is against NpAl₂, from the density at the nucleus by a straight line that is fitted to the measured shifts of 6 sites. So few sites, of which only one is in a metal, make the known error itself unsure. The one of Np(VI) was missed by 16 mm/s when it was left out of the fit. We haven't compared this nucleus's calculated couplings with measured ones.", "Spin–orbit coupling is left out, which can move the gradients at and beside Np. In our tests it moved some heavy elements' by next to nothing, and Bi's in Bi₂Se₃ by over half.", "The remaining notes are on the crystal's structure and ground state.", "The ground state's two gaps alone don't show whether spin–orbit coupling has inverted the bands.", "With spin–orbit coupling a gap in r²SCAN is usually too narrow, unless the bands are inverted, so it needn't be nearer the real one than the gap without."], "caution": "The crystal's structure or ground state is in some doubt; see the notes after the results.", "structure": {"cell": {"a": 4.583, "c": 10.288}, "sites": [["Li", "2a", 0, 0, 0], ["Ca", "4d", 0, 0.5, 0.25], ["Np", "2b", 0, 0, 0.5], ["N", "4c", 0, 0.5, 0], ["N", "4e", 0, 0, 0.3124]], "relaxed_in": "r²SCAN", "starting_structure": "a calculated one from the Alexandria database"}, "values": {"sites": {"Np": {"isomer_shift_mm_per_s": -65, "quadrupole_coupling_mm_per_s": null}}}, "ground_state": {"method": "r²SCAN", "program": "dft", "energy_above_hull_meV_per_atom": 63, "magnetic_order": "none"}, "notes_on_the_results": {"notes": ["At Np the calculation gives a quadrupole coupling eQVzz of +142.76 mm/s, from Vzz = +73.0 along c (towards a neighbouring N) and η = 0, with Vzz in 10²¹ V/m².", "No quadrupole coupling is given as a value, since the f shell may be partly filled, and this calculation can't be relied on for which of its orbitals are filled.", "The remaining notes are on the crystal's structure and ground state.", "In r²SCAN, a gap as narrow as this crystal's is often half the real one, or less."]}, "run_times": {"this_property": ["r²SCAN single point with electric field gradients (8 atoms, 400 k-points, 800 eV cutoff): 15 s on 4 vCPUs (AMD EPYC)."]}}